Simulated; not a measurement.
{"formula": "La2Mg3Pd2Al", "space_group": "Cm", "property": "orbital make-up of the electronic states", "method": {"name": "r²SCAN, with Löwdin's projections of the states", "program": "our DFT code", "known_error": "In our tests on 61 crystals, our DFT code and VASP agreed within 0.05 eV on a centre and 1 point on a share nine times in ten, but another choice of orbitals often changes a share by 10 to 60% of itself, and typically moves a centre by 0.1 eV, or by 0.3 for an early metal's d and 0.7 for a metal's p."}, "notes": ["Our DFT code projects the states on free atoms' orbitals, made orthogonal by Löwdin's method, and our own script averages over energy, so counts and shares are approximate.", "A shell's centre is the mean energy of the middle 80% of its filled states, over all its element's atoms, and its marks are the means around their 10% and 90% points. Its count includes its share of the bonds, so a formally empty shell has one too.", "Energies are from the Fermi level, and states are counted down to −12 eV, or −17 for La 5d and Al 3p. A shell may have gaps between its marks, so its centre is a mean and needn't be a level. Weight in a distant band can pull a mark far out, and the centre too.", "Densities of states are of both spins, and are converged to about 5%, except beside narrow peaks and in dips. Those at the Fermi level are averaged over about 0.1 eV, so beside a steep edge they take in its tail.", "The rest of the states lies in shells that aren't named, such as most elements' outer s, or in no orbital, as between the atoms. Most metals' empty p shells aren't projected on, so their neighbours' counts and shares take in part of that weight.", "The d shell of La is wide enough to take in part of the neighbours' states, so its weight in the filled states and at the Fermi level can be too high.", "The f shell of La is empty in the free atom, so its count is mixed in from other states, and its weight in the filled states and at the Fermi level depends much on the projection."], "structure": {"cell": {"a": 10.323, "b": 4.452, "c": 7.979, "beta": 90.68}, "sites": [["La", "2a", 0, 0, 0], ["La", "2a", 0.118, 0, 0.5148], ["Mg", "2a", 0.4022, 0, 0.3056], ["Mg", "2a", 0.404, 0, 0.6989], ["Mg", "2a", 0.7132, 0, 0.1957], ["Pd", "2a", 0.2719, 0, 0.9875], ["Pd", "2a", 0.8337, 0, 0.5163], ["Al", "2a", 0.7145, 0, 0.8103]], "relaxed_in": "r²SCAN", "starting_structure": "a calculated one from the Open Quantum Materials Database"}, "values": {"filled_shells": {"La 5d": {"electrons_per_atom": 2.5, "centre_eV": -1.96, "lower_mark_eV": -4.4, "upper_mark_eV": -0.3}, "La 4f": {"electrons_per_atom": 0.2, "centre_eV": -1.66, "lower_mark_eV": -3.8, "upper_mark_eV": -0.2}, "Pd 4d": {"electrons_per_atom": 9.4, "centre_eV": -3.54, "lower_mark_eV": -4.2, "upper_mark_eV": -2.6}, "Al 3p": {"electrons_per_atom": 2.5, "centre_eV": -2.16, "lower_mark_eV": -4.5, "upper_mark_eV": -0.4}}, "states_at_the_fermi_level_per_eV_per_atom": 0.47, "mean_states_per_eV_per_atom_in_ranges_from_the_fermi_level": {"−1.5 to 0 eV": 0.53, "−0.3 to 0 eV": 0.47, "0 to 0.3 eV": 0.46, "0 to 1.5 eV": 0.65}, "shares_at_the_fermi_level_percent": {"La 5d": 47, "Al 3p": 14, "Pd 4d": 6, "La 4f": 4, "the rest": 29}, "states_at_the_fermi_level_per_eV_per_atom_of_its_element": {"La 5d": 0.87, "La 4f": 0.083, "Pd 4d": 0.11, "Al 3p": 0.53}}, "ground_state": {"method": "r²SCAN", "program": "our DFT code", "energy_above_hull_meV_per_atom": 3, "magnetic_order": "none"}, "notes_on_the_results": {"notes": ["Within 1.5 eV of the Fermi level the density of states, per eV and atom and averaged over about 0.1 eV, is highest (1.10) at the upper end of that range. Within 1.5 eV of the Fermi level it is lowest (0.37) at +1.05 eV."]}, "run_times": {"this_property": ["Our DFT code, r²SCAN single point with density of states (8 atoms, 405 k-points, 2,304-point k-mesh for the density of states): 61 s on 16 vCPUs (AMD EPYC)."]}}